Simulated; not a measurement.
{"formula": "In8As7P", "space_group": "F-43m", "property": "point defect", "of": {"defect": "Mg on In's site", "site": ["In", "16e", 0.6228, 0.6228, 0.6228]}, "method": {"name": "HSE06 supercell at one k-point, with the atoms held where r²SCAN+rVV10 left them after a search in PBEsol, and corrected for its size", "program": "VASP 6.6.1, with our DFT code for the band gap and the permittivities, and pydefect 0.10.1 for the correction", "known_error": "Only two deep acceptors' levels were checked, which were 0.06 and 0.13 eV deeper than measured."}, "notes": ["Only the nearest neighbours are listed, so longer bonds may be left out.", "A shallow level's depth isn't the hybrid's own, since the model takes its mass and permittivity from the study in r²SCAN."], "caution": "Some of these results are doubtful; see the notes after them.", "structure": {"cell": {"a": 12.114}, "sites": [["In", "16e", 0.1251, 0.1251, 0.1251], ["In", "16e", 0.6228, 0.6228, 0.6228], ["As", "4a", 0, 0, 0], ["As", "24g", 0.5004, 0.25, 0.25], ["P", "4b", 0.5, 0.5, 0.5]], "relaxed_in": "r²SCAN+rVV10", "starting_structure": "an ordered model of a disordered alloy, made by putting other elements into a structure from the Materials Project or the Crystallography Open Database and relaxing it with the learned potential PET-OMat"}, "values": {"host_band_gap_eV": 0.53, "stable_charges": [0, -1], "transition_levels": [{"charges": "0/-1", "above_valence_band_eV": 0.03, "below_conduction_band_eV": 0.51, "kind": "shallow acceptor"}]}, "ground_state": {"method": "r²SCAN+rVV10", "program": "our DFT code", "energy_above_hull_meV_per_atom": 2, "magnetic_order": "none"}, "notes_on_the_results": {"notes": ["Charges from +1 to −1 were calculated, in a supercell of 64 atoms whose images lie 12.1 Å apart. There, at one mean-value k-point, away from Γ, VASP relaxed six defect structures with PBEsol, and then, with r²SCAN+rVV10, the best at each charge that the defect held. A relaxation stops, often at its first step in the second functional, once it is predicted to gain under 4 meV more in the first or 8 meV in the second, and that gain is counted. One that runs out of steps may have up to 50 meV left. The size correction (after Kumagai and Oba) uses a static permittivity of 14.5, from our DFT code's perturbation theory with r²SCAN. That functional gives this crystal a direct gap of only 0.26 eV, so the permittivity is a rough one, from a coarse k-mesh that avoids the points of high symmetry. Of two sites it is on the one that is lowest at a charge of −1, by 0.08 eV in PBEsol. Its other charges were started only there, and on another site its levels may differ.", "VASP then ran HSE06 on two of the defect's structures and on the perfect cell, with the atoms held. Those are the states that were stable in r²SCAN or might become so, and the hybrid hasn't tested any other charge. The valence-band top is the perfect cell's highest level, moved by r²SCAN's step from its k-point to the true top, and the gap of 0.5 eV is HSE06's by our DFT code.", "As the Fermi level rises through the gap, the defect's charge goes from 0 to −1. (0/−1) is shallow: no deeper state of its hole was found, and a hydrogen-like model with a calculated band mass of 0.39 free-electron masses binds it by roughly 0.025 eV. No positive state was found to be stable in the gap.", "Counting from the valence-band top, the study from r²SCAN+rVV10's energies, in the same gap, has (0/−1) shallow, about 0.025 eV from the valence-band top by a hydrogen-like model.", "At a charge of −1, it has 1 P at 2.51 Å and 3 As at 2.58 Å, where In had 1 P at 2.58 Å and 3 As at 2.64 Å.", "In HSE06 some of the charge is in a band at a charge of 0, so that state is left out.", "These further numbers aren't settled. A state at a charge of 0 isn't counted, since some of the charge is in a band. If it is counted, then by HSE06's own states, at 0 and −1, (0/−1) lies 0.04 eV above the valence-band top. The energy of so spread a hole depends on the cell. At its one k-point, the perfect crystal's highest filled level lies 0.16 eV below the valence-band top, and the hole gains up to 0.07 eV by exchange with itself.", "The remaining notes are on the crystal's structure and ground state.", "In r²SCAN+rVV10, a gap as narrow as this crystal's is often half the real one, or less."]}, "run_times": {"this_property": ["Our DFT code, r²SCAN single point, 2 runs (16 atoms): 9 s (3×3×3 k-mesh) and 18 s (5×5×5 k-mesh) on 4 vCPUs (AMD EPYC).", "Our DFT code, r²SCAN single point with band energies (16 atoms, 4×4×4 k-mesh, bands at 32 k-points): 14 s on 16 vCPUs (AMD EPYC).", "Our DFT code, r²SCAN single point with band energies, 3 runs (16 atoms, 4×4×4 k-mesh): from 13 s (bands at 2 k-points) to 17 s (bands at 4 k-points) on 4 vCPUs (AMD EPYC), summing to 45 s.", "Our DFT code, HSE06 single point (16 atoms, 4×4×4 k-mesh): 1.7 min on 16 vCPUs (AMD EPYC).", "Our DFT code, HSE06 single point with band energies (16 atoms, 4×4×4 k-mesh, bands at 2 k-points): 2.8 min on 16 vCPUs (AMD EPYC).", "Our DFT code, r²SCAN DFPT permittivity and Born charges with their ground state (16 atoms, 3×3×3 k-mesh): 91 s on 16 vCPUs (AMD EPYC).", "Our DFT code, r²SCAN DFPT Γ-point phonons with their ground state (16 atoms, 3×3×3 k-mesh): 12 min on 16 vCPUs (AMD EPYC).", "pydefect, finite-size charge corrections, 6 runs: 2 to 3 s each on 4 vCPUs (Intel Xeon), summing to 13 s.", "Its runs, timed or not, include those on the perfect crystal, and the semilocal search for the defect's structures."]}}